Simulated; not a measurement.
{"formula": "In2AlP3", "space_group": "I-4m2", "property": "Seebeck coefficient against doping and temperature", "of": {"carriers": "holes"}, "method": {"name": "Boltzmann equation at a constant relaxation time, on HSE06's bands with spin–orbit coupling, as our own script fitted them to its levels and r²SCAN's", "program": "The DFT code and BoltzTraP2 26.3.1", "known_error": "In our only tests with gaps over 1 eV in r²SCAN, on three oxides and TiCoSb, whose gaps reach 2.2 eV, it fell short of all 14 measured coefficients, typically by a third. Our checks add no k-points between the lines that a note describes, so a value can occasionally be off by several times what they show, above all where many bands cross near an edge, as in a supercell."}, "notes": ["Each mass is that of one parabolic band with as many holes and the same conductivity or Seebeck coefficient.", "The values without an axis are for grains of all orientations side by side.", "While one sign of carrier conducts, the coefficient depends on how the relaxation time changes with energy, and not on its length. The second set of values has scattering in proportion to the density of states, which in doped crystals missed measurements by more, nearly always falling short, and sometimes had the wrong sign.", "Doping only moves the Fermi level in the static crystal's bands, which is crude at 10²¹ per cm³. Phonon drag and polarons are left out, and whether the crystal can be so doped or so heated isn't calculated.", "The remaining notes are on the crystal's structure and ground state.", "The gap in r²SCAN is typically 20 to 30% too narrow, by our tests."], "caution": "Some of these results are doubtful; see the notes after them.", "structure": {"cell": {"a": 4.067, "c": 17.308}, "sites": [["In", "4e", 0, 0, 0.3377], ["Al", "2a", 0, 0, 0], ["P", "2c", 0, 0.5, 0.25], ["P", "4f", 0, 0.5, 0.5737]], "relaxed_in": "r²SCAN", "starting_structure": "a calculated one, made by putting other elements into a structure from the Materials Project or the Crystallography Open Database and relaxing it with the learned potential PET-OMat"}, "values": {"net_doping_per_cm3": [1e+18, 1e+19, 1e+20, 1e+21], "seebeck_coefficient_microvolt_per_K": {"300 K": [468, 279, 125, 49], "600 K": [595, 399, 218, 91], "900 K": [669, 471, 281, 125]}, "seebeck_coefficient_with_scattering_by_density_of_states_microvolt_per_K": {"300 K": [355, 179, 63, 15], "600 K": [490, 296, 130, 39], "900 K": [567, 370, 187, 64]}, "seebeck_coefficient_by_axis_microvolt_per_K": {"a": {"300 K": [467, 279, 124, 48], "600 K": [593, 396, 215, 93], "900 K": [668, 470, 281, 129]}, "c": {"300 K": [470, 280, 128, 50], "600 K": [601, 405, 225, 87], "900 K": [671, 474, 283, 116]}}, "conductivity_over_relaxation_time_1e18_per_ohm_m_s": {"300 K": [0.059, 0.58, 5.4, 44], "600 K": [0.052, 0.52, 5.0, 43], "900 K": [0.047, 0.47, 4.6, 41]}, "conductivity_over_relaxation_time_by_axis_1e18_per_ohm_m_s": {"a": {"300 K": [0.064, 0.63, 5.8, 45], "600 K": [0.056, 0.56, 5.3, 44], "900 K": [0.05, 0.5, 4.9, 43]}, "c": {"300 K": [0.05, 0.49, 4.5, 42], "600 K": [0.045, 0.45, 4.3, 40], "900 K": [0.042, 0.42, 4.1, 36]}}, "fermi_level_below_the_valence_band_top_eV": {"300 K": [-0.06, 0.0, 0.09, 0.3], "600 K": [-0.2, -0.08, 0.06, 0.28], "900 K": [-0.37, -0.19, 0.0, 0.26]}, "conductivity_mass_in_electron_masses": {"300 K": [0.47, 0.48, 0.52, 0.64], "600 K": [0.54, 0.54, 0.57, 0.66], "900 K": [0.59, 0.59, 0.61, 0.69]}, "seebeck_mass_in_electron_masses": {"300 K": [0.82, 0.86, 1.0, 1.6], "600 K": [1.1, 1.1, 1.2, 1.6], "900 K": [1.3, 1.3, 1.4, 1.6]}, "highest_power_factor_over_relaxation_time_1e10_W_per_m_K2_s": {"300 K": 10, "600 K": 36, "900 K": 64}, "doping_at_that_power_factor_per_cm3": {"300 K": 1e+21, "600 K": 9e+20, "900 K": 9e+20}, "seebeck_coefficient_at_that_power_factor_microvolt_per_K": {"300 K": 49, "600 K": 98, "900 K": 130}, "with_a_coefficient_of_at_least_100_microvolt_per_K": {"highest_power_factor_over_relaxation_time_1e10_W_per_m_K2_s": {"300 K": 8.9, "600 K": 36}, "doping_at_that_power_factor_per_cm3": {"300 K": 2e+20, "600 K": 8e+20}, "seebeck_coefficient_at_that_power_factor_microvolt_per_K": {"300 K": 101, "600 K": 101}}, "gap_of_these_bands_eV": 2.07}, "ground_state": {"method": "r²SCAN", "program": "dft", "energy_above_hull_meV_per_atom": 15, "magnetic_order": "none"}, "notes_on_the_results": {"notes": ["The bands are r²SCAN's, corrected by a fit to HSE06's own levels at 52 k-points. Near the edges the fit misses a point that is left out of it by about 3 meV, on average.", "The bands have a gap of 2.07 eV, against a gap of 1.75 eV in r²SCAN with spin–orbit coupling.", "Within 0.3 eV of their top, the valence bands have maxima at Γ (one valley), at Γ (one valley, 0.06 eV lower) and at Γ (one valley, 0.28 eV lower).", "The sums count the calculated bands' states within 1.2 eV of the band edges, with BoltzTraP2's limit on the Fermi function's argument (fd._FD_XMAX) set to 60. For the second set, our script finds the mean squared velocity at each energy in bins of 0.005 meV, on up to eight randomly shifted k-meshes.", "BoltzTraP2 interpolated the bands from 526 k-points that symmetry leaves distinct, and misses further points near the edges by about 1 meV. The crystal's lattice planes lie up to 8.7 Å apart, so each k-point near a band edge was put on a line of 12 across the zone, at right angles to those planes. As a check, the sums were repeated with lines of half as many, and with a Fourier series that is smoother from one line to the next, each time with other random shifts. That changes the given tables of Seebeck coefficients and conductivities by 1% or less, with a coefficient's size taken as at least 86 μV/K and at most 500.", "The highest power factor is sought among the dopings of 10¹⁷ to 10²¹ per cm³ that give the coefficient the carriers' own sign, and leave the Fermi level within 0.5 eV of the gap. At 300 K it is still rising at one of those limits. At 300 and 600 K its coefficient is under 100 μV/K in size, so the carriers' own conduction of heat would leave a poor thermoelectric."]}, "run_times": {"this_property": ["r²SCAN+SOC single point with band energies, 3 runs (6 atoms, 64 k-points): from 10 s (bands at 12 k-points) to 16 s (bands at 19 k-points) on 4 vCPUs (AMD EPYC), summing to 41 s.", "r²SCAN+SOC single point with band energies, 4 runs (6 atoms, 64 k-points): from 14 s (bands at 119 k-points) to 35 s (bands at 151 k-points) on 16 vCPUs, summing to 98 s.", "Gaussian-process model of a hybrid's correction to the bands, 3 runs: 1 to 2 s each on 4 vCPUs, summing to 4 s.", "HSE06+SOC single point with band energies, 2 runs (6 atoms, 75 k-points, light settings): 98 s (bands at 18 k-points) and 2.0 min (bands at 22 k-points) on 16 vCPUs (AMD EPYC).", "BoltzTraP2, band interpolation and Boltzmann transport, 3 runs (6 atoms, 14 bands): from 29 s (526 irreducible k-points) to 35 s (413 irreducible k-points) on 4 vCPUs (AMD EPYC), summing to 99 s.", "BoltzTraP2, band interpolation and search for valleys (6 atoms, 14 bands, 230 irreducible k-points): 11 s on 4 vCPUs (AMD EPYC).", "Together these used 95 vCPU-minutes."]}}